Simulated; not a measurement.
{"formula": "YSc2In3Se6", "space_group": "C2/m", "property": "Seebeck coefficient against doping and temperature", "of": {"carriers": "electrons"}, "method": {"name": "Boltzmann equation at a constant relaxation time, on HSE06's bands with spin–orbit coupling, as our own script fitted them to its levels and r²SCAN's", "program": "The DFT code and BoltzTraP2 26.3.1", "known_error": "In our tests on 16 doped crystals with gaps under 1 eV in r²SCAN, it missed 66 measured coefficients by 20 μV/K in the median, and nine in ten by under 70."}, "notes": ["BoltzTraP2 interpolated the bands from 427 k-points that symmetry leaves distinct, and misses further points near the edges by about 4 meV.", "Each mass is that of one parabolic band with as many electrons and the same conductivity or Seebeck coefficient. Those are of the electrons alone, and count the undoped crystal's own among them.", "The values without an axis are for grains of all orientations side by side. In so low a symmetry the axes are the conductivity's principal ones, which are found anew at each doping and temperature.", "While one sign of carrier conducts, the coefficient depends on how the relaxation time changes with energy, and not on its length. The second set of values has scattering in proportion to the density of states, which in doped crystals missed measurements by more, nearly always falling short, and sometimes had the wrong sign.", "Doping only moves the Fermi level in the static crystal's bands, which is crude at 10²¹ per cm³. Phonon drag and polarons are left out, and whether the crystal can be so doped or so heated isn't calculated."], "caution": "Some of these results are doubtful; see the notes after them.", "structure": {"cell": {"a": 6.879, "b": 11.895, "c": 7.959, "beta": 106.67}, "sites": [["Y", "2a", 0, 0, 0], ["Sc", "4g", 0, 0.3332, 0], ["In", "2d", 0, 0.5, 0.5], ["In", "4h", 0, 0.1625, 0.5], ["Se", "4i", 0.2799, 0, 0.7994], ["Se", "8j", 0.2414, 0.1733, 0.2053]], "relaxed_in": "r²SCAN+rVV10", "starting_structure": "a calculated one from the Alexandria database"}, "values": {"seebeck_coefficient_microvolt_per_K": null}, "ground_state": {"method": "r²SCAN+rVV10", "program": "dft", "energy_above_hull_meV_per_atom": 40, "magnetic_order": "none"}, "notes_on_the_results": {"notes": ["The fit to HSE06's levels misses by more than our check allows. So the figures are only a guide, and aren't counted as this crystal's values.", "The bands are r²SCAN's, corrected by a fit to HSE06's own levels at 62 k-points. Near the edges the fit misses a point that is left out of it by about 51 meV, on average.", "The bands have a gap of 0.72 eV, against a gap of 0.44 eV in r²SCAN with spin–orbit coupling. HSE06 was made self-consistent on a thin k-mesh, which can widen a narrow gap by about 0.05 eV.", "Within 0.3 eV of their bottom, the conduction bands have minima at the zone-boundary point k = (0.5, 0.5, −0.5) (2 valleys), at the zone-boundary point k = (0, 1, 0) (one valley, 0.03 eV higher) and at the zone-boundary point k = (0, 1, 0.5) (one valley, 0.12 eV higher). Here k is in the reciprocal axes of the conventional cell. Near the conduction band's bottom the fit misses one of HSE06's own levels by 123 meV, so a valley there may be only the fit's, and the electrons' masses and coefficients may be well off. Valleys with a barrier of under 15 meV between them count as one.", "The undoped crystal's own electrons and holes change the coefficient by 10 μV/K or more up to 10¹⁹ per cm³ at 900 K, and the second set's often at heavier doping and lower temperature too. Those values, of which some even have their sign reversed, hang on the gap, and on giving electrons and holes the same relaxation time.", "The undoped values hang on the gap, and the coefficient above all on the assumption that electrons and holes have the same relaxation time. At 600 K they hold only for a perfect crystal, since a real one's defects can outnumber so few carriers. At 300 K the gap is too wide for the sums to give them.", "The highest power factor is sought among the dopings of 10¹⁷ to 10²¹ per cm³ that give the coefficient the carriers' own sign, and leave the Fermi level within 0.5 eV of the gap. At 300 and 900 K it is still rising at one of those limits. At 300 K its coefficient is under 100 μV/K in size, so the carriers' own conduction of heat would leave a poor thermoelectric.", "The remaining notes are on the crystal's structure and ground state.", "In r²SCAN+rVV10, a gap as narrow as this crystal's is often half the real one, or less."]}, "run_times": {"this_property": ["r²SCAN single point (12 atoms, 30 k-points): 13 s on 4 vCPUs (AMD EPYC).", "r²SCAN single point (12 atoms, 160 k-points): 11 s on 16 vCPUs (AMD EPYC).", "r²SCAN single point with band energies, 2 runs (12 atoms, 84 k-points): 10 s (bands at 36 k-points) and 17 s (bands at 135 k-points) on 16 vCPUs (AMD EPYC).", "r²SCAN+SOC single point with band energies, 10 runs (12 atoms, 63 k-points): from 16 s (bands at 18 k-points) to 98 s (bands at 52 k-points) on 16 vCPUs, summing to 6.5 min.", "Gaussian-process model of a hybrid's correction to the bands, 5 runs: 2 to 4 s each on 4 vCPUs (AMD EPYC), summing to 14 s.", "HSE06+SOC single point with band energies, 8 runs (12 atoms, 18 k-points, light settings): from 74 s to 2.2 min (both of those: bands at 6 k-points) on 32 vCPUs (Intel Xeon), summing to 14 min.", "BoltzTraP2, band interpolation and Boltzmann transport (12 atoms, 8 bands, 427 irreducible k-points): 26 s on 4 vCPUs (AMD EPYC).", "BoltzTraP2, band interpolation and search for valleys (12 atoms, 8 bands, 427 irreducible k-points): 21 s on 4 vCPUs (AMD EPYC).", "Together these used 9.4 vCPU-hours."]}}